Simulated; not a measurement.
{"material": "amorphous Al₀.₉Er₀.₁O₁.₅ on GaN", "family": "amorphous insulators on GaN and silicon carbide", "design": {"channel": "GaN", "host": "Al", "guest": "Er", "share": 0.1, "nitrogen": 0}, "what": "one periodic stack of amorphous Al₀.₉Er₀.₁O₁.₅ and GaN(0001), with two interfaces", "formula": "Al45Er5Ga120H18N120O84", "method": "Quenched from the melt with the learned potential PET-MAD, and partly relaxed in r²SCAN (our DFT code) with the channel's inner planes held. The barriers use this stack's line-up, HSE06 edges for the channel, and dielectric-dependent PBE0 edges for the vibrating glass. The channel is two mirrored halves, whose backs are capped with hydrogen and face each other across a gap.", "check_against_measurements": {"summary": "Barriers for holes were compared with 18 photoemission values from three groups, mostly of simple oxides on GaN. A change of insulator within one group's values was 0.63 eV off, against 1.03 eV for predicting no change, but among the metal oxides alone it was hardly better than predicting no change. Barriers for electrons failed the same check (1.6 eV off, no better than no change), and oxynitrides, the interface's own dipole and the other properties are unchecked.", "properties": {"barrier for holes": {"bar": "missed, with an error in a change of 0.63 eV, where 0.5 was allowed and predicting no change gives 1.03", "least_change_taken_as_resolved": "0.65 eV"}}, "failed": {"barrier for electrons": "an error in a change of 1.63 eV, against a bar of 0.50 and 1.60 for predicting no change"}}, "known_limit": "Against 12 measured cases on GaN and SiC, ten of this method's conduction edges were within about 0.8 eV, as often high as low. MgO's was about 3 eV too low, and that of an oxide of Al and Ti 1.5 eV too high. So a change in the barrier for electrons between insulators was no better than predicting none. Where our DFT code holds a lanthanide's 4f shell in the core, it uses pslibrary's PAW files with an added f projector. That projector was set by agreement with VASP, so a repeat in VASP isn't wholly independent.", "caveats": ["The learned potential treated Er as Y. DFT has Er with its 4f shell in the core, so the edges leave out any 4f levels.", "By our own rule, a cell is partly crystallised if its cations' strongest Bragg peak is over half a perfect crystal's. Glassy ones have 0.15 to 0.4 of it, and some lie between.", "The hybrid's gaps of these glasses can miss those of real films by about 2 eV either way. Silica's is 9.9 eV against a measured 8.9 (Afanas'ev and Stesmans, 2000), and MgO's barriers on GaN are 2.3 eV for holes and 0.1 for electrons, against a measured 1.2 and 2.8 (Supardan and colleagues, 2019)."], "against_photoemission": "This very pair wasn't compared. In the check's Al₂O₃ on GaN, the insulator's conduction edge over the channel's valence edge is 0.13 eV above the median of 3 series of measurements (whose values span 0.8 eV), and the barrier for holes is within 0.1 eV of the median of 2 series of measurements (whose values span 0.8 eV). This design may miss by another amount.", "quench_ps": 13.8, "partly_crystallised": false, "strongest_bragg_peak_of_the_cations": 0.175, "barriers_ev": {"electrons": 2.173, "holes": 1.827}, "r2scan_gap_at_one_k_point_ev": 2.346, "largest_force_left_ev_angstrom": 0.124, "structure_from_learned_potential": {"lattice_angstrom": [[9.567, 5.524, 0.0], [-9.567, 5.524, 0.0], [0.0, 0.0, 45.774]], "sites_fractional": [["Ga", 0.9984, 0.4959, 0.6115], ["Ga", 0.1742, 0.8374, 0.6122], ["Ga", 0.0047, 0.0045, 0.6128], ["Ga", 0.1726, 0.3336, 0.6108], ["Ga", 0.3303, 0.6628, 0.615], ["Ga", 0.3359, 0.1655, 0.6098], ["Ga", 0.5058, 0.5066, 0.6118], ["Ga", 0.6652, 0.8338, 0.6124], ["Ga", 0.5021, 0.0015, 0.6098], ["Ga", 0.6629, 0.3361, 0.616], ["Ga", 0.8429, 0.6674, 0.6165], ["Ga", 0.8332, 0.1683, 0.6126], ["N", 0.1659, 0.6646, 0.5995], ["N", 0.3372, 0.0008, 0.5965], ["N", 0.1693, 0.1668, 0.5972], ["N", 0.3365, 0.504, 0.5983], ["N", 0.4964, 0.8292, 0.599], ["N", 0.5001, 0.3373, 0.5987], ["N", 0.6781, 0.6726, 0.6002], ["N", 0.8332, 0.0008, 0.5997], ["N", 0.6695, 0.1728, 0.599], ["N", 0.832, 0.4994, 0.5997], ["N", 0.0044, 0.8353, 0.6002], ["N", 0.0022, 0.3304, 0.599], ["Ga", 0.1671, 0.6665, 0.5565], ["Ga", 0.3335, 0.9999, 0.5549], ["Ga", 0.1668, 0.1664, 0.5554], ["Ga", 0.334, 0.5012, 0.556], ["Ga", 0.4988, 0.8317, 0.5562], ["Ga", 0.5007, 0.3341, 0.5562], ["Ga", 0.6693, 0.6677, 0.5568], ["Ga", 0.8335, 0.0003, 0.5565], ["Ga", 0.6674, 0.1688, 0.5563], ["Ga", 0.8323, 0.5001, 0.557], ["Ga", 0.0001, 0.8329, 0.557], ["Ga", 0.0002, 0.3327, 0.556], ["N", 0.0, 0.5, 0.5422], ["N", 0.1667, 0.8333, 0.5422], ["N", 0.0, 0.0, 0.5422], ["N", 0.1667, 0.3333, 0.5422], ["N", 0.3333, 0.6667, 0.5422], ["N", 0.3333, 0.1667, 0.5422], ["N", 0.5, 0.5, 0.5422], ["N", 0.6667, 0.8333, 0.5422], ["N", 0.5, 0.0, 0.5422], ["N", 0.6667, 0.3333, 0.5422], ["N", 0.8333, 0.6667, 0.5422], ["N", 0.8333, 0.1667, 0.5422], ["Ga", 0.0, 0.5, 0.4995], ["Ga", 0.1667, 0.8333, 0.4995], ["Ga", 0.0, 0.0, 0.4995], ["Ga", 0.1667, 0.3333, 0.4995], ["Ga", 0.3333, 0.6667, 0.4995], ["Ga", 0.3333, 0.1667, 0.4995], ["Ga", 0.5, 0.5, 0.4995], ["Ga", 0.6667, 0.8333, 0.4995], ["Ga", 0.5, 0.0, 0.4995], ["Ga", 0.6667, 0.3333, 0.4995], ["Ga", 0.8333, 0.6667, 0.4995], ["Ga", 0.8333, 0.1667, 0.4995], ["N", 0.1667, 0.6667, 0.4855], ["N", 0.3333, 1.0, 0.4855], ["N", 0.1667, 0.1667, 0.4855], ["N", 0.3333, 0.5, 0.4855], ["N", 0.5, 0.8333, 0.4855], ["N", 0.5, 0.3333, 0.4855], ["N", 0.6667, 0.6667, 0.4855], ["N", 0.8333, 1.0, 0.4855], ["N", 0.6667, 0.1667, 0.4855], ["N", 0.8333, 0.5, 0.4855], ["N", 0.0, 0.8333, 0.4855], ["N", 1.0, 0.3333, 0.4855], ["Ga", 0.1667, 0.6667, 0.4427], ["Ga", 0.3333, 1.0, 0.4427], ["Ga", 0.1667, 0.1667, 0.4427], ["Ga", 0.3333, 0.5, 0.4427], ["Ga", 0.5, 0.8333, 0.4427], ["Ga", 0.5, 0.3333, 0.4427], ["Ga", 0.6667, 0.6667, 0.4427], ["Ga", 0.8333, 1.0, 0.4427], ["Ga", 0.6667, 0.1667, 0.4427], ["Ga", 0.8333, 0.5, 0.4427], ["Ga", 0.0, 0.8333, 0.4427], ["Ga", 1.0, 0.3333, 0.4427], ["N", 0.0, 0.5, 0.4288], ["N", 0.1667, 0.8333, 0.4288], ["N", 0.0, 0.0, 0.4288], ["N", 0.1667, 0.3333, 0.4288], ["N", 0.3333, 0.6667, 0.4288], ["N", 0.3333, 0.1667, 0.4288], ["N", 0.5, 0.5, 0.4288], ["N", 0.6667, 0.8333, 0.4288], ["N", 0.5, 0.0, 0.4288], ["N", 0.6667, 0.3333, 0.4288], ["N", 0.8333, 0.6667, 0.4288], ["N", 0.8333, 0.1667, 0.4288], ["Ga", 0.0, 0.5, 0.386], ["Ga", 0.1667, 0.8333, 0.386], ["Ga", 0.0, 0.0, 0.386], ["Ga", 0.1667, 0.3333, 0.386], ["Ga", 0.3333, 0.6667, 0.386], ["Ga", 0.3333, 0.1667, 0.386], ["Ga", 0.5, 0.5, 0.386], ["Ga", 0.6667, 0.8333, 0.386], ["Ga", 0.5, 0.0, 0.386], ["Ga", 0.6667, 0.3333, 0.386], ["Ga", 0.8333, 0.6667, 0.386], ["Ga", 0.8333, 0.1667, 0.386], ["N", 0.1667, 0.6667, 0.372], ["N", 0.3333, 1.0, 0.372], ["N", 0.1667, 0.1667, 0.372], ["N", 0.3333, 0.5, 0.372], ["N", 0.5, 0.8333, 0.372], ["N", 0.5, 0.3333, 0.372], ["N", 0.6667, 0.6667, 0.372], ["N", 0.8333, 1.0, 0.372], ["N", 0.6667, 0.1667, 0.372], ["N", 0.8333, 0.5, 0.372], ["N", 0.0, 0.8333, 0.372], ["N", 1.0, 0.3333, 0.372], ["H", 0.3333, 1.0, 0.3497], ["H", 0.1667, 0.1667, 0.3497], ["H", 0.3333, 0.5, 0.3497], ["H", 0.5, 0.8333, 0.3497], ["H", 0.6667, 0.6667, 0.3497], ["H", 0.6667, 0.1667, 0.3497], ["H", 0.8333, 0.5, 0.3497], ["H", 0.0, 0.8333, 0.3497], ["H", 1.0, 0.3333, 0.3497], ["Ga", 0.0018, 0.4999, 0.9989], ["Ga", 0.1678, 0.8356, 0.9998], ["Ga", 0.0016, 0.9972, 0.9989], ["Ga", 0.1703, 0.3336, 0.0007], ["Ga", 0.3449, 0.667, 0.9972], ["Ga", 0.3403, 0.1712, 0.0005], ["Ga", 0.5112, 0.4985, 0.0022], ["Ga", 0.6733, 0.8328, 0.0008], ["Ga", 0.4991, 0.997, 0.0009], ["Ga", 0.6687, 0.326, 0.0012], ["Ga", 0.8393, 0.6666, 0.9983], ["Ga", 0.8352, 0.1651, 0.0016], ["N", 0.1743, 0.6682, 0.0113], ["N", 0.3352, 0.9995, 0.0143], ["N", 0.1684, 0.1642, 0.0132], ["N", 0.341, 0.501, 0.0138], ["N", 0.5049, 0.8336, 0.0135], ["N", 0.5058, 0.3308, 0.0159], ["N", 0.6752, 0.6686, 0.0142], ["N", 0.8387, 0.0009, 0.0143], ["N", 0.6674, 0.1603, 0.0149], ["N", 0.8339, 0.4976, 0.0135], ["N", 0.0024, 0.8332, 0.0143], ["N", 0.0014, 0.3332, 0.014], ["Ga", 0.1681, 0.667, 0.0555], ["Ga", 0.3334, 0.9999, 0.0568], ["Ga", 0.1665, 0.1659, 0.0563], ["Ga", 0.3344, 0.5007, 0.0564], ["Ga", 0.5003, 0.8329, 0.0564], ["Ga", 0.5006, 0.3327, 0.0576], ["Ga", 0.6686, 0.6671, 0.0568], ["Ga", 0.8345, 0.0002, 0.0568], ["Ga", 0.6666, 0.1658, 0.0573], ["Ga", 0.8335, 0.5002, 0.0563], ["Ga", 0.0001, 0.8333, 0.0565], ["Ga", 0.0003, 0.3338, 0.0567], ["N", 0.0, 0.5, 0.0707], ["N", 0.1667, 0.8333, 0.0707], ["N", 0.0, 0.0, 0.0707], ["N", 0.1667, 0.3333, 0.0707], ["N", 0.3333, 0.6667, 0.0707], ["N", 0.3333, 0.1667, 0.0707], ["N", 0.5, 0.5, 0.0707], ["N", 0.6667, 0.8333, 0.0707], ["N", 0.5, 0.0, 0.0707], ["N", 0.6667, 0.3333, 0.0707], ["N", 0.8333, 0.6667, 0.0707], ["N", 0.8333, 0.1667, 0.0707], ["Ga", 0.0, 0.5, 0.1135], ["Ga", 0.1667, 0.8333, 0.1135], ["Ga", 0.0, 0.0, 0.1135], ["Ga", 0.1667, 0.3333, 0.1135], ["Ga", 0.3333, 0.6667, 0.1135], ["Ga", 0.3333, 0.1667, 0.1135], ["Ga", 0.5, 0.5, 0.1135], ["Ga", 0.6667, 0.8333, 0.1135], ["Ga", 0.5, 0.0, 0.1135], ["Ga", 0.6667, 0.3333, 0.1135], ["Ga", 0.8333, 0.6667, 0.1135], ["Ga", 0.8333, 0.1667, 0.1135], ["N", 0.1667, 0.6667, 0.1275], ["N", 0.3333, 1.0, 0.1275], ["N", 0.1667, 0.1667, 0.1275], ["N", 0.3333, 0.5, 0.1275], ["N", 0.5, 0.8333, 0.1275], ["N", 0.5, 0.3333, 0.1275], ["N", 0.6667, 0.6667, 0.1275], ["N", 0.8333, 1.0, 0.1275], ["N", 0.6667, 0.1667, 0.1275], ["N", 0.8333, 0.5, 0.1275], ["N", 0.0, 0.8333, 0.1275], ["N", 1.0, 0.3333, 0.1275], ["Ga", 0.1667, 0.6667, 0.1702], ["Ga", 0.3333, 1.0, 0.1702], ["Ga", 0.1667, 0.1667, 0.1702], ["Ga", 0.3333, 0.5, 0.1702], ["Ga", 0.5, 0.8333, 0.1702], ["Ga", 0.5, 0.3333, 0.1702], ["Ga", 0.6667, 0.6667, 0.1702], ["Ga", 0.8333, 1.0, 0.1702], ["Ga", 0.6667, 0.1667, 0.1702], ["Ga", 0.8333, 0.5, 0.1702], ["Ga", 0.0, 0.8333, 0.1702], ["Ga", 1.0, 0.3333, 0.1702], ["N", 0.0, 0.5, 0.1842], ["N", 0.1667, 0.8333, 0.1842], ["N", 0.0, 0.0, 0.1842], ["N", 0.1667, 0.3333, 0.1842], ["N", 0.3333, 0.6667, 0.1842], ["N", 0.3333, 0.1667, 0.1842], ["N", 0.5, 0.5, 0.1842], ["N", 0.6667, 0.8333, 0.1842], ["N", 0.5, 0.0, 0.1842], ["N", 0.6667, 0.3333, 0.1842], ["N", 0.8333, 0.6667, 0.1842], ["N", 0.8333, 0.1667, 0.1842], ["Ga", 0.0, 0.5, 0.227], ["Ga", 0.1667, 0.8333, 0.227], ["Ga", 0.0, 0.0, 0.227], ["Ga", 0.1667, 0.3333, 0.227], ["Ga", 0.3333, 0.6667, 0.227], ["Ga", 0.3333, 0.1667, 0.227], ["Ga", 0.5, 0.5, 0.227], ["Ga", 0.6667, 0.8333, 0.227], ["Ga", 0.5, 0.0, 0.227], ["Ga", 0.6667, 0.3333, 0.227], ["Ga", 0.8333, 0.6667, 0.227], ["Ga", 0.8333, 0.1667, 0.227], ["N", 0.1667, 0.6667, 0.2409], ["N", 0.3333, 1.0, 0.2409], ["N", 0.1667, 0.1667, 0.2409], ["N", 0.3333, 0.5, 0.2409], ["N", 0.5, 0.8333, 0.2409], ["N", 0.5, 0.3333, 0.2409], ["N", 0.6667, 0.6667, 0.2409], ["N", 0.8333, 1.0, 0.2409], ["N", 0.6667, 0.1667, 0.2409], ["N", 0.8333, 0.5, 0.2409], ["N", 0.0, 0.8333, 0.2409], ["N", 1.0, 0.3333, 0.2409], ["H", 0.3333, 1.0, 0.2632], ["H", 0.1667, 0.1667, 0.2632], ["H", 0.3333, 0.5, 0.2632], ["H", 0.5, 0.8333, 0.2632], ["H", 0.6667, 0.6667, 0.2632], ["H", 0.6667, 0.1667, 0.2632], ["H", 0.8333, 0.5, 0.2632], ["H", 0.0, 0.8333, 0.2632], ["H", 1.0, 0.3333, 0.2632], ["Er", 0.3684, 0.4704, 0.9361], ["Al", 0.2307, 0.3454, 0.7804], ["O", 0.4921, 0.818, 0.8098], ["Er", 0.9419, 0.884, 0.6905], ["O", 0.482, 0.1483, 0.6973], ["O", 0.0607, 0.2546, 0.7983], ["Al", 0.878, 0.5299, 0.7922], ["Al", 0.5327, 0.3242, 0.6851], ["O", 0.5092, 0.042, 0.7585], ["O", 0.4008, 0.6752, 0.9582], ["O", 0.8926, 0.2502, 0.75], ["O", 0.7542, 0.8341, 0.8105], ["O", 0.3084, 0.6358, 0.6566], ["Er", 0.1244, 0.7659, 0.7425], ["Al", 0.3572, 0.1988, 0.891], ["O", 0.985, 0.4886, 0.9594], ["Al", 0.3435, 0.4688, 0.6716], ["Al", 0.9119, 0.559, 0.934], ["O", 0.6534, 0.2805, 0.961], ["O", 0.4228, 0.8785, 0.8884], ["O", 0.6401, 0.3551, 0.6544], ["Al", 0.5338, 0.652, 0.871], ["Al", 0.2012, 0.1756, 0.6675], ["O", 0.5537, 0.2812, 0.8141], ["O", 0.1754, 0.8902, 0.96], ["O", 0.1569, 0.0684, 0.699], ["O", 0.2165, 0.219, 0.879], ["O", 0.4555, 0.3403, 0.9128], ["O", 0.4273, 0.1357, 0.8631], ["O", 0.0463, 0.2895, 0.8579], ["O", 0.06, 0.9303, 0.8124], ["O", 0.0188, 0.7165, 0.914], ["O", 0.322, 0.1309, 0.6497], ["O", 0.8602, 0.4066, 0.6997], ["Al", 0.7575, 0.3571, 0.8972], ["O", 0.9162, 0.7227, 0.7227], ["Al", 0.9248, 0.319, 0.6756], ["O", 0.515, 0.0149, 0.6505], ["O", 0.2289, 0.9986, 0.7496], ["O", 0.5433, 0.4834, 0.9634], ["Al", 0.58, 0.6935, 0.677], ["O", 0.9442, 0.0168, 0.8522], ["Al", 0.6006, 0.9714, 0.8832], ["O", 0.9758, 0.4656, 0.6514], ["Al", 0.7469, 0.5479, 0.8495], ["O", 0.6592, 0.9559, 0.9194], ["O", 0.8916, 0.0158, 0.7221], ["Er", 0.0196, 0.34, 0.93], ["Al", 0.8986, 0.2496, 0.7888], ["O", 0.7295, 0.4678, 0.921], ["O", 0.212, 0.4421, 0.9051], ["O", 0.1434, 0.2149, 0.7491], ["O", 0.6431, 0.8506, 0.6534], ["O", 0.7424, 0.5451, 0.8109], ["Al", 0.5941, 0.2117, 0.8446], ["O", 0.3575, 0.5551, 0.8537], ["O", 0.6929, 0.8443, 0.9606], ["Al", 0.7112, 0.9079, 0.7258], ["Al", 0.5315, 0.4404, 0.814], ["Al", 0.0135, 0.8474, 0.9401], ["O", 0.6334, 0.6002, 0.7543], ["O", 0.811, 0.1633, 0.6548], ["Al", 0.4324, 0.8875, 0.7809], ["O", 0.0302, 0.0357, 0.6519], ["O", 0.0232, 0.9332, 0.9018], ["Al", 0.5718, 0.3668, 0.9423], ["Al", 0.7554, 0.5792, 0.7334], ["O", 0.3514, 0.8876, 0.699], ["Al", 0.9037, 0.8662, 0.8301], ["Al", 0.6666, 0.9348, 0.8267], ["Al", 0.3894, 0.6262, 0.8174], ["O", 0.5251, 0.6598, 0.9089], ["O", 0.3039, 0.0336, 0.9092], ["Al", 0.6563, 0.0098, 0.6671], ["O", 0.043, 0.6909, 0.7929], ["Al", 0.3707, 0.0177, 0.669], ["O", 0.2429, 0.5287, 0.7963], ["Al", 0.9308, 0.5659, 0.6766], ["Al", 0.3375, 0.0231, 0.9465], ["Al", 0.0335, 0.0876, 0.8864], ["Al", 0.9168, 0.4148, 0.7366], ["Al", 0.2493, 0.7391, 0.6757], ["O", 0.3229, 0.9309, 0.803], ["O", 0.2052, 0.3308, 0.6504], ["O", 0.3762, 0.185, 0.961], ["O", 0.8264, 0.4918, 0.7542], ["Al", 0.0264, 0.7979, 0.8814], ["O", 0.0893, 0.534, 0.7444], ["O", 0.3288, 0.4767, 0.7511], ["O", 0.8103, 0.1426, 0.9598], ["O", 0.2351, 0.8552, 0.6505], ["Al", 0.3338, 0.9563, 0.8768], ["O", 0.4837, 0.0003, 0.9582], ["Al", 0.215, 0.3911, 0.8699], ["O", 0.6268, 0.8385, 0.8614], ["O", 0.1753, 0.3493, 0.9613], ["Al", 0.1484, 0.8399, 0.8158], ["O", 0.6283, 0.0682, 0.8489], ["O", 0.0926, 0.6699, 0.6941], ["O", 0.5822, 0.5313, 0.8546], ["O", 0.6203, 0.4701, 0.7088], ["O", 0.3513, 0.3206, 0.8017], ["O", 0.8806, 0.6754, 0.6571], ["O", 0.4407, 0.5834, 0.7014], ["O", 0.7202, 0.3794, 0.8611], ["Al", 0.2422, 0.1469, 0.7316], ["Er", 0.3894, 0.1451, 0.7826], ["Al", 0.4693, 0.4711, 0.7313], ["O", 0.0332, 0.2919, 0.6978], ["Al", 0.6519, 0.1285, 0.9431], ["O", 0.5072, 0.5554, 0.6505], ["O", 0.932, 0.4435, 0.9053], ["O", 0.4097, 0.2851, 0.7435], ["O", 0.8915, 0.6846, 0.9594], ["O", 0.8814, 0.3828, 0.8022], ["Al", 0.9789, 0.166, 0.831], ["Al", 0.5486, 0.7845, 0.936], ["Al", 0.4938, 0.0215, 0.7203], ["O", 0.629, 0.8479, 0.7588], ["O", 0.6337, 0.9957, 0.7056], ["O", 0.1728, 0.8486, 0.8576], ["O", 0.323, 0.759, 0.7563], ["O", 0.3646, 0.3253, 0.6868], ["O", 0.8835, 0.7239, 0.8562], ["O", 0.8126, 0.0979, 0.8118], ["Al", 0.9972, 0.1931, 0.7294], ["O", 0.714, 0.7832, 0.7014], ["O", 0.6589, 0.1787, 0.9062], ["Al", 0.251, 0.5792, 0.7592], ["Al", 0.6429, 0.7256, 0.7808], ["Al", 0.8305, 0.0023, 0.9415], ["O", 0.9408, 0.1201, 0.9132], ["O", 0.9678, 0.9706, 0.9581], ["O", 0.5184, 0.5931, 0.8038]]}, "structure_after_r2scan": {"lattice_angstrom": [[9.567, 5.524, 0.0], [-9.567, 5.524, 0.0], [0.0, 0.0, 45.774]], "sites_fractional": [["Ga", 0.9941, 0.497, 0.6133], ["Ga", 0.1709, 0.8367, 0.6125], ["Ga", 0.9999, 0.0027, 0.6129], ["Ga", 0.1676, 0.3318, 0.6104], ["Ga", 0.3265, 0.6627, 0.6138], ["Ga", 0.3318, 0.1651, 0.6108], ["Ga", 0.5031, 0.5063, 0.6119], ["Ga", 0.6617, 0.8336, 0.6128], ["Ga", 0.4999, 0.0024, 0.6099], ["Ga", 0.6592, 0.3377, 0.6168], ["Ga", 0.8418, 0.6687, 0.6164], ["Ga", 0.8299, 0.169, 0.6131], ["N", 0.1616, 0.6639, 0.5994], ["N", 0.3346, 0.0015, 0.597], ["N", 0.1657, 0.1655, 0.5974], ["N", 0.333, 0.5025, 0.5982], ["N", 0.4939, 0.8297, 0.5989], ["N", 0.4962, 0.3362, 0.5989], ["N", 0.675, 0.6728, 0.6003], ["N", 0.8295, 0.0012, 0.5998], ["N", 0.6669, 0.1743, 0.5992], ["N", 0.8284, 0.4989, 0.6], ["N", 0.0029, 0.8361, 0.5997], ["N", 0.9987, 0.3319, 0.5995], ["Ga", 0.166, 0.6661, 0.5566], ["Ga", 0.3331, 1.0, 0.5552], ["Ga", 0.1666, 0.1662, 0.5555], ["Ga", 0.3336, 0.5008, 0.5559], ["Ga", 0.4987, 0.8321, 0.5561], ["Ga", 0.5003, 0.3338, 0.5564], ["Ga", 0.6692, 0.6679, 0.557], ["Ga", 0.833, 0.0004, 0.5566], ["Ga", 0.6673, 0.1693, 0.5565], ["Ga", 0.8318, 0.4998, 0.5573], ["Ga", 1.0, 0.8331, 0.5569], ["Ga", 0.9995, 0.3333, 0.5564], ["N", 0.0, 0.5, 0.5422], ["N", 0.1667, 0.8333, 0.5422], ["N", 0.0, 0.0, 0.5422], ["N", 0.1667, 0.3333, 0.5422], ["N", 0.3333, 0.6667, 0.5422], ["N", 0.3333, 0.1667, 0.5422], ["N", 0.5, 0.5, 0.5422], ["N", 0.6667, 0.8333, 0.5422], ["N", 0.5, 0.0, 0.5422], ["N", 0.6667, 0.3333, 0.5422], ["N", 0.8333, 0.6667, 0.5422], ["N", 0.8333, 0.1667, 0.5422], ["Ga", 0.0, 0.5, 0.4995], ["Ga", 0.1667, 0.8333, 0.4995], ["Ga", 0.0, 0.0, 0.4995], ["Ga", 0.1667, 0.3333, 0.4995], ["Ga", 0.3333, 0.6667, 0.4995], ["Ga", 0.3333, 0.1667, 0.4995], ["Ga", 0.5, 0.5, 0.4995], ["Ga", 0.6667, 0.8333, 0.4995], ["Ga", 0.5, 0.0, 0.4995], ["Ga", 0.6667, 0.3333, 0.4995], ["Ga", 0.8333, 0.6667, 0.4995], ["Ga", 0.8333, 0.1667, 0.4995], ["N", 0.1667, 0.6667, 0.4855], ["N", 0.3333, 1.0, 0.4855], ["N", 0.1667, 0.1667, 0.4855], ["N", 0.3333, 0.5, 0.4855], ["N", 0.5, 0.8333, 0.4855], ["N", 0.5, 0.3333, 0.4855], ["N", 0.6667, 0.6667, 0.4855], ["N", 0.8333, 1.0, 0.4855], ["N", 0.6667, 0.1667, 0.4855], ["N", 0.8333, 0.5, 0.4855], ["N", 0.0, 0.8333, 0.4855], ["N", 1.0, 0.3333, 0.4855], ["Ga", 0.1667, 0.6667, 0.4427], ["Ga", 0.3333, 1.0, 0.4427], ["Ga", 0.1667, 0.1667, 0.4427], ["Ga", 0.3333, 0.5, 0.4427], ["Ga", 0.5, 0.8333, 0.4427], ["Ga", 0.5, 0.3333, 0.4427], ["Ga", 0.6667, 0.6667, 0.4427], ["Ga", 0.8333, 1.0, 0.4427], ["Ga", 0.6667, 0.1667, 0.4427], ["Ga", 0.8333, 0.5, 0.4427], ["Ga", 0.0, 0.8333, 0.4427], ["Ga", 1.0, 0.3333, 0.4427], ["N", 0.0, 0.5, 0.4288], ["N", 0.1667, 0.8333, 0.4288], ["N", 0.0, 0.0, 0.4288], ["N", 0.1667, 0.3333, 0.4288], ["N", 0.3333, 0.6667, 0.4288], ["N", 0.3333, 0.1667, 0.4288], ["N", 0.5, 0.5, 0.4288], ["N", 0.6667, 0.8333, 0.4288], ["N", 0.5, 0.0, 0.4288], ["N", 0.6667, 0.3333, 0.4288], ["N", 0.8333, 0.6667, 0.4288], ["N", 0.8333, 0.1667, 0.4288], ["Ga", 0.0, 0.5, 0.386], ["Ga", 0.1667, 0.8333, 0.386], ["Ga", 0.0, 0.0, 0.386], ["Ga", 0.1667, 0.3333, 0.386], ["Ga", 0.3333, 0.6667, 0.386], ["Ga", 0.3333, 0.1667, 0.386], ["Ga", 0.5, 0.5, 0.386], ["Ga", 0.6667, 0.8333, 0.386], ["Ga", 0.5, 0.0, 0.386], ["Ga", 0.6667, 0.3333, 0.386], ["Ga", 0.8333, 0.6667, 0.386], ["Ga", 0.8333, 0.1667, 0.386], ["N", 0.1667, 0.6667, 0.372], ["N", 0.3333, 1.0, 0.372], ["N", 0.1667, 0.1667, 0.372], ["N", 0.3333, 0.5, 0.372], ["N", 0.5, 0.8333, 0.372], ["N", 0.5, 0.3333, 0.372], ["N", 0.6667, 0.6667, 0.372], ["N", 0.8333, 1.0, 0.372], ["N", 0.6667, 0.1667, 0.372], ["N", 0.8333, 0.5, 0.372], ["N", 0.0, 0.8333, 0.372], ["N", 1.0, 0.3333, 0.372], ["H", 0.3333, 1.0, 0.3497], ["H", 0.1667, 0.1667, 0.3497], ["H", 0.3333, 0.5, 0.3497], ["H", 0.5, 0.8333, 0.3497], ["H", 0.6667, 0.6667, 0.3497], ["H", 0.6667, 0.1667, 0.3497], ["H", 0.8333, 0.5, 0.3497], ["H", 0.0, 0.8333, 0.3497], ["H", 1.0, 0.3333, 0.3497], ["Ga", 0.9988, 0.4988, 0.9985], ["Ga", 0.1645, 0.8349, 0.9999], ["Ga", 0.9985, 0.9962, 0.9988], ["Ga", 0.1673, 0.3336, 0.0], ["Ga", 0.3418, 0.6663, 0.9974], ["Ga", 0.3383, 0.1709, 0.0005], ["Ga", 0.5067, 0.4977, 0.002], ["Ga", 0.6703, 0.832, 0.0008], ["Ga", 0.4957, 0.9963, 0.001], ["Ga", 0.6661, 0.3255, 0.0011], ["Ga", 0.8361, 0.6653, 0.9987], ["Ga", 0.8322, 0.1647, 0.0016], ["N", 0.1714, 0.6676, 0.0112], ["N", 0.3322, 0.999, 0.0144], ["N", 0.1663, 0.1642, 0.0128], ["N", 0.3375, 0.5001, 0.0139], ["N", 0.5025, 0.8334, 0.0137], ["N", 0.5037, 0.3306, 0.0159], ["N", 0.672, 0.6675, 0.0142], ["N", 0.8361, 0.0004, 0.0143], ["N", 0.6646, 0.1597, 0.015], ["N", 0.8316, 0.4968, 0.0136], ["N", 0.9996, 0.8325, 0.0144], ["N", 0.9989, 0.3327, 0.0139], ["Ga", 0.1677, 0.6669, 0.0554], ["Ga", 0.333, 1.0, 0.0568], ["Ga", 0.1663, 0.166, 0.056], ["Ga", 0.3338, 0.5004, 0.0564], ["Ga", 0.5, 0.8331, 0.0564], ["Ga", 0.5005, 0.3328, 0.0575], ["Ga", 0.6682, 0.6669, 0.0567], ["Ga", 0.8341, 0.0001, 0.0568], ["Ga", 0.6662, 0.1658, 0.0573], ["Ga", 0.8331, 0.5, 0.0562], ["Ga", 0.9997, 0.8333, 0.0566], ["Ga", 1.0, 0.3337, 0.0565], ["N", 0.0, 0.5, 0.0707], ["N", 0.1667, 0.8333, 0.0707], ["N", 0.0, 0.0, 0.0707], ["N", 0.1667, 0.3333, 0.0707], ["N", 0.3333, 0.6667, 0.0707], ["N", 0.3333, 0.1667, 0.0707], ["N", 0.5, 0.5, 0.0707], ["N", 0.6667, 0.8333, 0.0707], ["N", 0.5, 0.0, 0.0707], ["N", 0.6667, 0.3333, 0.0707], ["N", 0.8333, 0.6667, 0.0707], ["N", 0.8333, 0.1667, 0.0707], ["Ga", 0.0, 0.5, 0.1135], ["Ga", 0.1667, 0.8333, 0.1135], ["Ga", 0.0, 0.0, 0.1135], ["Ga", 0.1667, 0.3333, 0.1135], ["Ga", 0.3333, 0.6667, 0.1135], ["Ga", 0.3333, 0.1667, 0.1135], ["Ga", 0.5, 0.5, 0.1135], ["Ga", 0.6667, 0.8333, 0.1135], ["Ga", 0.5, 0.0, 0.1135], ["Ga", 0.6667, 0.3333, 0.1135], ["Ga", 0.8333, 0.6667, 0.1135], ["Ga", 0.8333, 0.1667, 0.1135], ["N", 0.1667, 0.6667, 0.1275], ["N", 0.3333, 1.0, 0.1275], ["N", 0.1667, 0.1667, 0.1275], ["N", 0.3333, 0.5, 0.1275], ["N", 0.5, 0.8333, 0.1275], ["N", 0.5, 0.3333, 0.1275], ["N", 0.6667, 0.6667, 0.1275], ["N", 0.8333, 1.0, 0.1275], ["N", 0.6667, 0.1667, 0.1275], ["N", 0.8333, 0.5, 0.1275], ["N", 0.0, 0.8333, 0.1275], ["N", 1.0, 0.3333, 0.1275], ["Ga", 0.1667, 0.6667, 0.1702], ["Ga", 0.3333, 1.0, 0.1702], ["Ga", 0.1667, 0.1667, 0.1702], ["Ga", 0.3333, 0.5, 0.1702], ["Ga", 0.5, 0.8333, 0.1702], ["Ga", 0.5, 0.3333, 0.1702], ["Ga", 0.6667, 0.6667, 0.1702], ["Ga", 0.8333, 1.0, 0.1702], ["Ga", 0.6667, 0.1667, 0.1702], ["Ga", 0.8333, 0.5, 0.1702], ["Ga", 0.0, 0.8333, 0.1702], ["Ga", 1.0, 0.3333, 0.1702], ["N", 0.0, 0.5, 0.1842], ["N", 0.1667, 0.8333, 0.1842], ["N", 0.0, 0.0, 0.1842], ["N", 0.1667, 0.3333, 0.1842], ["N", 0.3333, 0.6667, 0.1842], ["N", 0.3333, 0.1667, 0.1842], ["N", 0.5, 0.5, 0.1842], ["N", 0.6667, 0.8333, 0.1842], ["N", 0.5, 0.0, 0.1842], ["N", 0.6667, 0.3333, 0.1842], ["N", 0.8333, 0.6667, 0.1842], ["N", 0.8333, 0.1667, 0.1842], ["Ga", 0.0, 0.5, 0.227], ["Ga", 0.1667, 0.8333, 0.227], ["Ga", 0.0, 0.0, 0.227], ["Ga", 0.1667, 0.3333, 0.227], ["Ga", 0.3333, 0.6667, 0.227], ["Ga", 0.3333, 0.1667, 0.227], ["Ga", 0.5, 0.5, 0.227], ["Ga", 0.6667, 0.8333, 0.227], ["Ga", 0.5, 0.0, 0.227], ["Ga", 0.6667, 0.3333, 0.227], ["Ga", 0.8333, 0.6667, 0.227], ["Ga", 0.8333, 0.1667, 0.227], ["N", 0.1667, 0.6667, 0.2409], ["N", 0.3333, 1.0, 0.2409], ["N", 0.1667, 0.1667, 0.2409], ["N", 0.3333, 0.5, 0.2409], ["N", 0.5, 0.8333, 0.2409], ["N", 0.5, 0.3333, 0.2409], ["N", 0.6667, 0.6667, 0.2409], ["N", 0.8333, 1.0, 0.2409], ["N", 0.6667, 0.1667, 0.2409], ["N", 0.8333, 0.5, 0.2409], ["N", 0.0, 0.8333, 0.2409], ["N", 1.0, 0.3333, 0.2409], ["H", 0.3333, 1.0, 0.2632], ["H", 0.1667, 0.1667, 0.2632], ["H", 0.3333, 0.5, 0.2632], ["H", 0.5, 0.8333, 0.2632], ["H", 0.6667, 0.6667, 0.2632], ["H", 0.6667, 0.1667, 0.2632], ["H", 0.8333, 0.5, 0.2632], ["H", 0.0, 0.8333, 0.2632], ["H", 1.0, 0.3333, 0.2632], ["Er", 0.3592, 0.4713, 0.9355], ["Al", 0.2056, 0.3305, 0.7809], ["O", 0.4718, 0.8073, 0.8099], ["Er", 0.923, 0.8732, 0.6892], ["O", 0.479, 0.1477, 0.6973], ["O", 0.0373, 0.2465, 0.7994], ["Al", 0.8549, 0.5217, 0.7925], ["Al", 0.5232, 0.3206, 0.686], ["O", 0.4845, 0.0316, 0.7582], ["O", 0.3944, 0.6729, 0.9585], ["O", 0.8645, 0.2327, 0.7501], ["O", 0.735, 0.8346, 0.8136], ["O", 0.3007, 0.6312, 0.6551], ["Er", 0.0963, 0.7376, 0.7445], ["Al", 0.3398, 0.196, 0.8909], ["O", 0.9774, 0.4846, 0.9591], ["Al", 0.327, 0.4716, 0.6692], ["Al", 0.8987, 0.5518, 0.934], ["O", 0.6456, 0.2777, 0.9613], ["O", 0.4065, 0.8797, 0.8916], ["O", 0.6267, 0.3597, 0.6549], ["Al", 0.5143, 0.6501, 0.871], ["Al", 0.1853, 0.1675, 0.6687], ["O", 0.5307, 0.2676, 0.813], ["O", 0.168, 0.8878, 0.9602], ["O", 0.1369, 0.0547, 0.6994], ["O", 0.1993, 0.2156, 0.8787], ["O", 0.4385, 0.3362, 0.9131], ["O", 0.4071, 0.1305, 0.8632], ["O", 0.0281, 0.2927, 0.8586], ["O", 0.0427, 0.9229, 0.8144], ["O", 0.0063, 0.7097, 0.914], ["O", 0.3131, 0.13, 0.651], ["O", 0.8463, 0.4023, 0.7006], ["Al", 0.7404, 0.3507, 0.8973], ["O", 0.895, 0.6791, 0.7121], ["Al", 0.9151, 0.3226, 0.6762], ["O", 0.5124, 0.0177, 0.6503], ["O", 0.1836, 0.9618, 0.752], ["O", 0.528, 0.4779, 0.9632], ["Al", 0.5623, 0.6885, 0.6771], ["O", 0.9278, 0.0165, 0.8535], ["Al", 0.5831, 0.9715, 0.8846], ["O", 0.9677, 0.4715, 0.6531], ["Al", 0.7244, 0.542, 0.8502], ["O", 0.6505, 0.9549, 0.9199], ["O", 0.8749, 0.0002, 0.7216], ["Er", 0.0131, 0.3401, 0.9292], ["Al", 0.8751, 0.2385, 0.7891], ["O", 0.714, 0.4611, 0.9216], ["O", 0.2028, 0.4426, 0.9048], ["O", 0.1084, 0.1916, 0.7509], ["O", 0.6362, 0.8492, 0.6538], ["O", 0.7191, 0.5308, 0.8118], ["Al", 0.5725, 0.2055, 0.8444], ["O", 0.3413, 0.5513, 0.8524], ["O", 0.6858, 0.8424, 0.9606], ["Al", 0.695, 0.8918, 0.7269], ["Al", 0.5143, 0.4316, 0.8125], ["Al", 0.0041, 0.8423, 0.94], ["O", 0.726, 0.6814, 0.7584], ["O", 0.8041, 0.1649, 0.655], ["Al", 0.4131, 0.8743, 0.78], ["O", 0.0173, 0.0281, 0.6522], ["O", 0.0066, 0.9251, 0.9021], ["Al", 0.5538, 0.3572, 0.9427], ["Al", 0.7409, 0.5779, 0.7333], ["O", 0.3537, 0.8883, 0.6977], ["Al", 0.887, 0.8648, 0.8317], ["Al", 0.6434, 0.93, 0.8282], ["Al", 0.3775, 0.6153, 0.8153], ["O", 0.5119, 0.6569, 0.9091], ["O", 0.287, 0.032, 0.9095], ["Al", 0.6514, 0.0101, 0.6677], ["O", 0.0224, 0.68, 0.7935], ["Al", 0.3663, 0.0159, 0.6691], ["O", 0.2308, 0.5131, 0.7945], ["Al", 0.928, 0.5808, 0.6815], ["Al", 0.3294, 0.0191, 0.946], ["Al", 0.0201, 0.0813, 0.8872], ["Al", 0.8919, 0.4, 0.7378], ["Al", 0.2475, 0.7372, 0.6759], ["O", 0.3041, 0.9197, 0.8027], ["O", 0.1937, 0.3237, 0.6502], ["O", 0.3738, 0.1828, 0.9608], ["O", 0.8088, 0.4861, 0.7542], ["Al", 0.0093, 0.7891, 0.8814], ["O", 0.0649, 0.5133, 0.7462], ["O", 0.299, 0.4511, 0.7485], ["O", 0.8027, 0.1403, 0.9602], ["O", 0.2298, 0.8525, 0.6508], ["Al", 0.3159, 0.9513, 0.8773], ["O", 0.476, 0.9974, 0.9586], ["Al", 0.1984, 0.389, 0.8695], ["O", 0.6045, 0.836, 0.8628], ["O", 0.1684, 0.3509, 0.9609], ["Al", 0.1299, 0.8311, 0.8158], ["O", 0.6039, 0.0613, 0.8497], ["O", 0.0996, 0.6611, 0.6964], ["O", 0.5619, 0.5299, 0.8541], ["O", 0.585, 0.4557, 0.7143], ["O", 0.3331, 0.3104, 0.8007], ["O", 0.8837, 0.6838, 0.656], ["O", 0.416, 0.5772, 0.7001], ["O", 0.6963, 0.3723, 0.8617], ["Al", 0.1929, 0.1066, 0.735], ["Er", 0.3667, 0.1293, 0.7826], ["Al", 0.4027, 0.4139, 0.7245], ["O", 0.0156, 0.2808, 0.6982], ["Al", 0.6442, 0.1253, 0.9434], ["O", 0.497, 0.5513, 0.6506], ["O", 0.9145, 0.4338, 0.9056], ["O", 0.3645, 0.2459, 0.7427], ["O", 0.8831, 0.6803, 0.9597], ["O", 0.8566, 0.3723, 0.8012], ["Al", 0.9559, 0.1649, 0.8327], ["Al", 0.5407, 0.7829, 0.9361], ["Al", 0.4883, 0.0186, 0.7201], ["O", 0.604, 0.8434, 0.7595], ["O", 0.6284, 0.9921, 0.7061], ["O", 0.1565, 0.8397, 0.8579], ["O", 0.2978, 0.7431, 0.7561], ["O", 0.3494, 0.3248, 0.6881], ["O", 0.8637, 0.7174, 0.857], ["O", 0.7895, 0.0929, 0.8134], ["Al", 0.9706, 0.1785, 0.7294], ["O", 0.6967, 0.7681, 0.7016], ["O", 0.6419, 0.1719, 0.9065], ["Al", 0.2326, 0.563, 0.7576], ["Al", 0.6448, 0.7365, 0.782], ["Al", 0.8233, 0.0008, 0.9417], ["O", 0.9346, 0.1208, 0.9142], ["O", 0.9601, 0.967, 0.9584], ["O", 0.507, 0.5849, 0.7995]]}, "definitions": "The barrier for holes is the channel's valence edge less the insulator's, and that for electrons is the insulator's conduction edge less the channel's. By our own rule, the glass's valence edge passes over one filled level for every 20 anions, which in oxides usually puts it 0.2 to 0.7 eV under the highest, and with nitrogen can put it further. Its conduction edge passes over up to as many empty levels that are spread over fewer than ten atoms.", "run_times": ["r²SCAN and HSE06 on the channel's crystal in our DFT code (4 atoms): 11 s on 16 vCPUs (Intel Xeon).", "melt, quench and vibrations of the glass with PET-MAD, 6 runs (120 atoms): 1,157 to 2,822 s each on 4 vCPUs (AMD EPYC, Intel Xeon).", "r²SCAN relaxation of the glass in our DFT code, 6 runs (120 atoms): 134 to 721 s each on 16 vCPUs (AMD EPYC, Intel Xeon).", "levels of the glass in our DFT code, once with HSE06 and twice with dielectric-dependent PBE0, 6 runs (120 atoms): 161 to 387 s each on 16 vCPUs (AMD EPYC, Intel Xeon).", "melt and quench of the insulator on the channel with PET-MAD, 10 runs (302 atoms): 884 to 2,356 s each on 16 vCPUs (AMD EPYC, Intel Xeon).", "r²SCAN relaxation of the stack in our DFT code, 10 runs (392 atoms): 350 to 906 s each on 16 vCPUs (Intel Xeon)."]}